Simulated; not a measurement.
{"material": "amorphous SiO₂/largely crystalline HfO₂ with an oxide layer of 75% Ce and 25% Al", "family": "dipole layers between amorphous silica and largely crystalline hafnia", "design": {"dopant": "Al", "codopant": "Ce", "share": 75}, "added_cations_1e14_per_cm2": {"Al": 1.81, "Ce": 5.44}, "method": "Learned potentials made this structure. NEP89 quenched the two films, and PET-MAD relaxed them, and then, with every mass set to 25 u, melted the middle of the stack at 5000 K, held it at 3200 K for 4.5 ps, cooled it to 1400 K in 9 ps and then to 100 K, and relaxed it. r²SCAN at 500 eV (PAW, Γ point, dipole correction) then relaxed it for up to 12 steps, towards 0.12 eV/Å. Atoms tagged 0 stayed where the potentials put them, and those tagged 2 moved as one body. The undoped stacks' and crystalline oxides' values were calculated beforehand in the DFT code, with the same PAW files. A threshold shift is the vacuum step of a blank, which is the same stack with a layer of HfO₂, less this stack's.", "check_against_measurements": "This method missed its check: for six elements, differences between mean shifts were 0.32 V off, where 0.25 was allowed and predicting no change gives 0.44. That supports a large change's direction, and not its size. The other quantities are unchecked. Measured with Al alone, in other stacks: +40 mV for each 10¹⁴/cm² (Suarez-Segovia et al., IEEE Electron Device Letters), and +0.12 V for 0.56 nm of its oxide (Zheng et al., IEEE Transactions on Electron Devices, 2022). No measured shift was compared for Ce.", "limits": "There is no silicon channel, gate metal or fixed charge, and the layer was put at the interface by hand. The potentials have no explicit long-range electrostatics. PET-MAD's energies favour large dipoles more than r²SCAN's do, so it probably exaggerates differences between layers. The slab's free faces can set its gap. The melt's height is fixed by an assumed volume for each oxide, which the added thickness mostly repeats.", "note": "This is one small glass. Its step scatters from glass to glass by 0.6 to 1.2 V, depending on the layer, so only the mean of many is a prediction. A state's shares are as the DFT code divides it among the atoms, and another division would give other shares.", "zero_of_the_shifts": "The blank only adds HfO₂ to HfO₂, which should shift nothing, yet its vacuum step lies 0.26 ± 0.05 V from that of the stack with no layer, for an unknown cause. So the zero of these shifts is unsure by about that much, and those from the blank were mostly more negative than the measured ones.", "threshold_shift_of_all_cells_V": {"mean": -0.369, "standard_error": 0.062, "cells": 121, "mean_from_the_stack_with_no_layer": -0.102}, "r2SCAN": {"vacuum_step_hafnia_less_silica_eV": -1.79, "slab_gap_eV": 1.004, "highest_filled_state_shares": {"O": 0.93, "Si": 0.07, "Hf": 0.0, "Ce": 0.0, "Al": 0.0}, "lowest_empty_state_shares": {"O": 0.03, "Si": 0.0, "Hf": 0.0, "Ce": 0.97, "Al": 0.0}, "threshold_shift_V": 0.524, "largest_force_left_eV_per_angstrom": 0.206, "dopants": {"Al": {"effective_coordination_number": 3.97, "oxygen_bond_angstrom": 1.779, "share_of_its_oxygens_on_Si": 0.25, "share_of_its_oxygens_on_Hf": 0.62}, "Ce": {"effective_coordination_number": 4.89, "oxygen_bond_angstrom": 2.231, "share_of_its_oxygens_on_Si": 0.32, "share_of_its_oxygens_on_Hf": 0.59}}, "Si_O_Si_bridges": 41, "oxygens_on_one_Si": 13, "O_O_bonds": 0}, "structure_from_the_learned_potentials": {"cell_angstrom": [10.5, 10.5, 29.0], "elements": "O O Si O O O O O O Si Si O Si Si Si O O O Si O O O Si O O O Si Si O O Si O O O Si O Si O O Si O O O O O Si O Si O Si Si O O Si Si Si O O O O O Si O O O O Si Si O O O O Hf O O Hf Hf O O Hf O O O Hf O O O O O O O O O Hf O O O Hf Hf O O Hf O Hf O O Hf O Hf O Hf O O O Hf O Hf Hf O O O O O Hf Hf O Hf Hf Hf Hf O O O O O O Hf O O O O Hf O O O O Ce Al Ce O O Al O Ce O O O O O Ce O Ce O O Ce O O", "tags": "01111011100000101111101111100001011011100010001001100011011011101101010121122121111122211211222211222111122221212111122222112112111111221122222211111111111111111111111", "positions_angstrom": [[4.499, 5.243, 7.93], [1.914, 2.929, 9.78], [7.418, 1.948, 12.428], [5.027, 10.15, 12.052], [1.797, 7.694, 10.414], [5.368, 9.921, 7.759], [7.98, 2.382, 13.853], [8.926, 0.541, 9.68], [10.0, 6.462, 10.352], [0.792, 3.009, 8.58], [7.914, 2.068, 6.306], [8.447, 5.785, 8.439], [2.76, 0.124, 5.565], [0.438, 2.083, 5.795], [8.569, 6.821, 9.672], [2.792, 8.955, 5.152], [1.608, 5.405, 11.408], [8.724, 8.35, 9.063], [0.76, 6.788, 11.271], [7.584, 0.314, 12.362], [0.587, 9.689, 9.392], [0.823, 3.657, 5.411], [5.736, 5.366, 14.542], [6.083, 0.887, 9.779], [7.563, 6.589, 10.942], [8.152, 2.643, 11.182], [2.813, 2.747, 11.118], [3.788, 9.513, 7.953], [1.086, 4.467, 7.861], [6.609, 2.054, 5.301], [2.963, 7.455, 5.983], [3.663, 4.061, 11.73], [4.731, 3.863, 5.675], [7.117, 10.205, 15.194], [4.887, 6.382, 9.011], [4.02, 1.155, 5.147], [3.208, 5.648, 11.594], [9.376, 9.126, 11.371], [6.202, 5.966, 13.097], [8.201, 5.135, 6.982], [9.337, 1.757, 5.552], [6.716, 5.608, 6.413], [10.337, 1.377, 11.757], [8.079, 3.522, 7.01], [2.84, 0.066, 7.185], [6.01, 0.874, 8.175], [4.016, 6.137, 10.285], [5.057, 2.26, 5.833], [9.622, 5.495, 6.212], [9.401, 1.86, 10.519], [5.186, 0.959, 11.139], [3.342, 8.028, 7.46], [1.396, 0.926, 5.105], [5.08, 5.308, 6.4], [1.927, 9.276, 10.234], [8.454, 9.498, 12.64], [7.493, 1.018, 7.496], [1.946, 10.015, 11.658], [8.882, 6.118, 13.31], [1.676, 6.366, 6.0], [6.04, 7.348, 8.818], [7.567, 6.676, 12.57], [9.933, 2.918, 9.422], [4.261, 6.503, 5.602], [3.33, 9.579, 9.492], [0.571, 7.476, 12.713], [0.707, 5.04, 6.349], [9.515, 9.554, 9.804], [0.707, 1.94, 7.377], [2.674, 8.36, 16.484], [5.08, 1.998, 7.446], [3.824, 1.617, 10.606], [9.01, 4.707, 22.356], [0.4, 0.588, 18.591], [5.15, 8.283, 15.491], [3.758, 2.12, 23.461], [7.258, 2.121, 23.463], [2.853, 1.756, 18.677], [5.508, 6.069, 23.836], [1.373, 6.989, 17.127], [2.068, 10.068, 20.261], [1.567, 7.314, 19.467], [9.372, 7.375, 15.599], [8.344, 5.919, 16.718], [0.254, 8.843, 22.08], [9.011, 3.264, 23.885], [3.758, 8.842, 22.077], [8.545, 3.88, 16.53], [1.344, 6.567, 15.085], [3.762, 6.121, 21.878], [2.378, 1.832, 15.311], [8.953, 1.294, 16.667], [7.253, 8.841, 22.078], [9.003, 9.955, 22.363], [7.256, 6.122, 21.878], [9.004, 0.821, 23.836], [5.514, 1.825, 19.729], [0.192, 5.648, 19.694], [5.506, 9.959, 22.366], [7.263, 3.592, 22.07], [2.007, 3.262, 23.879], [0.25, 9.114, 19.55], [7.903, 2.369, 18.915], [5.302, 9.856, 14.027], [8.891, 5.039, 20.335], [0.259, 6.123, 21.876], [5.511, 4.709, 22.354], [5.507, 0.824, 23.842], [0.255, 7.366, 23.466], [8.99, 10.079, 20.239], [3.757, 7.367, 23.466], [5.188, 7.334, 19.016], [9.002, 8.51, 23.89], [5.159, 4.807, 20.097], [6.169, 3.523, 18.832], [7.576, 7.62, 17.783], [7.576, 6.665, 19.731], [0.257, 2.119, 23.46], [2.006, 6.067, 23.832], [3.761, 3.591, 22.068], [2.007, 0.82, 23.833], [0.254, 0.872, 21.876], [7.3, 5.218, 18.435], [7.256, 0.54, 19.658], [7.253, 7.366, 23.467], [5.566, 3.029, 17.087], [3.235, 7.454, 14.626], [2.006, 9.954, 22.361], [5.696, 8.584, 17.458], [3.604, 6.131, 19.572], [4.997, 1.182, 14.731], [6.966, 10.128, 17.927], [3.294, 9.435, 14.118], [10.485, 3.423, 18.719], [3.764, 0.872, 21.879], [2.006, 8.51, 23.889], [4.004, 0.435, 19.68], [2.263, 2.253, 12.589], [7.254, 0.872, 21.879], [0.259, 3.592, 22.066], [5.504, 8.513, 23.895], [2.01, 4.706, 22.354], [9.007, 6.069, 23.834], [5.509, 3.266, 23.881], [4.205, 9.968, 17.942], [10.251, 5.891, 17.744], [1.058, 0.392, 13.254], [9.205, 2.746, 17.702], [2.188, 0.03, 16.796], [9.409, 7.468, 19.845], [2.886, 5.828, 17.795], [10.268, 6.883, 14.132], [3.422, 6.725, 12.75], [8.989, 9.66, 16.135], [1.977, 4.721, 20.251], [6.73, 5.917, 15.651], [5.759, 3.734, 14.432], [4.178, 5.601, 14.934], [7.365, 8.306, 12.948], [6.977, 2.11, 15.679], [9.503, 9.697, 13.845], [1.121, 2.078, 19.828], [5.652, 9.875, 20.305], [0.292, 8.747, 17.615], [3.699, 2.97, 14.336], [0.651, 10.356, 15.496], [5.825, 2.115, 12.14]]}, "structure_after_r2SCAN": {"cell_angstrom": [10.5, 10.5, 29.0], "elements": "O O Si O O O O O O Si Si O Si Si Si O O O Si O O O Si O O O Si Si O O Si O O O Si O Si O O Si O O O O O Si O Si O Si Si O O Si Si Si O O O O O Si O O O O Si Si O O O O Hf O O Hf Hf O O Hf O O O Hf O O O O O O O O O Hf O O O Hf Hf O O Hf O Hf O O Hf O Hf O Hf O O O Hf O Hf Hf O O O O O Hf Hf O Hf Hf Hf Hf O O O O O O Hf O O O O Hf O O O O Ce Al Ce O O Al O Ce O O O O O Ce O Ce O O Ce O O", "tags": "01111011100000101111101111100001011011100010001001100011011011101101010121122121111122211211222211222111122221212111122222112112111111221122222211111111111111111111111", "positions_angstrom": [[4.499, 5.243, 7.93], [1.859, 2.874, 9.801], [7.348, 1.83, 12.271], [4.888, 9.999, 12.042], [1.687, 7.799, 10.592], [5.368, 9.921, 7.759], [7.883, 2.28, 13.711], [8.939, 0.546, 9.62], [9.888, 6.529, 10.441], [0.792, 3.009, 8.58], [7.914, 2.068, 6.306], [8.447, 5.785, 8.439], [2.76, 0.124, 5.565], [0.438, 2.083, 5.795], [8.496, 6.823, 9.653], [2.792, 8.955, 5.152], [1.522, 5.422, 11.347], [8.657, 8.369, 9.095], [0.664, 6.809, 11.342], [7.56, 0.219, 12.083], [0.582, 9.677, 9.293], [0.823, 3.657, 5.411], [5.4, 5.234, 14.317], [5.984, 0.847, 9.788], [7.41, 6.471, 10.822], [7.987, 2.622, 11.028], [2.777, 2.756, 11.141], [3.788, 9.513, 7.953], [1.086, 4.467, 7.861], [6.609, 2.054, 5.301], [2.963, 7.455, 5.983], [3.649, 4.113, 11.497], [4.731, 3.863, 5.675], [6.712, 10.149, 14.889], [4.824, 6.457, 8.938], [4.02, 1.155, 5.147], [3.133, 5.661, 11.441], [9.497, 9.167, 11.362], [5.984, 5.903, 12.952], [8.201, 5.135, 6.982], [9.337, 1.757, 5.552], [6.716, 5.608, 6.413], [10.219, 1.54, 11.702], [8.079, 3.522, 7.01], [2.84, 0.066, 7.185], [6.01, 0.874, 8.175], [3.866, 6.319, 10.166], [5.057, 2.26, 5.833], [9.622, 5.495, 6.212], [9.305, 1.922, 10.406], [5.07, 0.836, 11.141], [3.342, 8.028, 7.46], [1.396, 0.926, 5.105], [5.08, 5.308, 6.4], [1.875, 9.344, 10.236], [8.383, 9.42, 12.516], [7.493, 1.018, 7.496], [1.814, 10.185, 11.614], [8.663, 5.815, 13.161], [1.676, 6.366, 6.0], [5.984, 7.413, 8.746], [7.407, 6.524, 12.439], [9.882, 2.982, 9.354], [4.261, 6.503, 5.602], [3.296, 9.557, 9.496], [0.454, 7.336, 12.878], [0.707, 5.04, 6.349], [9.525, 9.56, 9.764], [0.707, 1.94, 7.377], [2.287, 7.881, 16.412], [5.08, 1.998, 7.446], [3.706, 1.533, 10.694], [8.387, 4.132, 22.221], [-0.567, 0.152, 18.709], [4.736, 8.084, 15.358], [3.135, 1.545, 23.326], [6.635, 1.546, 23.328], [2.181, 1.081, 18.415], [4.884, 5.494, 23.701], [0.927, 6.571, 17.085], [1.427, 9.559, 20.113], [1.051, 6.759, 19.336], [8.972, 7.104, 15.492], [7.888, 5.606, 16.647], [-0.369, 8.268, 21.945], [8.388, 2.69, 23.75], [3.135, 8.268, 21.942], [7.99, 3.54, 16.429], [0.956, 6.096, 15.046], [3.139, 5.546, 21.743], [1.822, 1.661, 15.18], [8.494, 1.007, 16.491], [6.629, 8.266, 21.943], [8.38, 9.38, 22.228], [6.633, 5.548, 21.743], [8.38, 0.246, 23.7], [4.866, 1.332, 19.479], [-0.386, 5.096, 19.554], [4.883, 9.384, 22.231], [6.639, 3.018, 21.934], [1.384, 2.687, 23.744], [-0.397, 8.605, 19.457], [7.247, 1.91, 18.712], [4.9, 9.709, 14.008], [8.295, 4.475, 20.192], [-0.365, 5.548, 21.741], [4.888, 4.134, 22.219], [4.884, 0.249, 23.707], [-0.368, 6.791, 23.331], [8.268, 9.45, 20.138], [3.133, 6.792, 23.331], [4.602, 6.824, 18.891], [8.379, 7.936, 23.755], [4.563, 4.258, 19.954], [5.521, 3.07, 18.591], [7.07, 7.141, 17.772], [7.013, 6.104, 19.661], [-0.367, 1.544, 23.325], [1.383, 5.492, 23.697], [3.137, 3.016, 21.933], [1.383, 0.245, 23.698], [-0.369, 0.297, 21.742], [6.71, 4.738, 18.281], [6.65, 0.046, 19.492], [6.63, 6.792, 23.332], [4.906, 2.764, 16.79], [2.724, 7.211, 14.464], [1.383, 9.379, 22.226], [5.23, 8.074, 17.362], [3.025, 5.627, 19.458], [4.448, 0.992, 14.751], [6.48, 9.642, 17.744], [2.787, 9.306, 14.204], [9.901, 2.987, 18.623], [3.141, 0.297, 21.744], [1.383, 7.935, 23.754], [3.398, -0.072, 19.563], [2.2, 2.386, 12.65], [6.63, 0.298, 21.744], [-0.365, 3.017, 21.931], [4.88, 7.939, 23.76], [1.387, 4.131, 22.219], [8.384, 5.494, 23.699], [4.886, 2.692, 23.746], [3.776, 9.484, 17.842], [9.779, 5.432, 17.583], [0.812, 0.518, 13.202], [8.599, 2.381, 17.617], [2.151, -0.34, 16.404], [8.864, 6.888, 19.742], [2.38, 5.27, 17.665], [9.952, 6.545, 14.099], [3.33, 6.712, 12.644], [8.715, 9.434, 15.992], [1.386, 4.163, 20.127], [6.334, 5.737, 15.499], [5.398, 3.597, 14.213], [3.832, 5.444, 14.77], [7.406, 8.151, 12.806], [6.622, 1.909, 15.356], [9.28, 9.744, 13.81], [0.472, 1.514, 19.694], [5.058, 9.38, 20.158], [-0.224, 8.303, 17.553], [3.327, 2.933, 14.691], [0.328, 10.062, 15.579], [5.742, 1.927, 12.174]]}, "run_times": ["melt and quench of 2 cells with the learned potential PET-MAD, 64 runs (167 atoms): 2,063 to 5,557 s each on 4 vCPUs (AMD EPYC, Intel Xeon).", "r²SCAN relaxation, 128 runs (167 atoms): 404 to 10,695 s each on 16 vCPUs (AMD EPYC, Intel Xeon).", "HSE06 single point, 3 runs (167 atoms): 471 to 1,102 s each on 16 vCPUs (AMD EPYC, Intel Xeon)."]}